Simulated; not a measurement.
{"formula": "Ni2MnSbO6", "space_group": "P1", "property": "a calculation that gave no result", "of": {"calculation": "a switching path"}, "method": {"name": "a switching path, for the crystal as relaxed in r²SCAN+U (U = 2.4 eV on Ni and 1.7 eV on Mn)", "program": "The DFT code for the ground state"}, "notes": ["The remaining notes are on the crystal's structure and ground state.", "In our tests on oxides, the gap in r²SCAN with a U missed measured ones by 0.5 eV on average, and was about as often too wide as too narrow.", "r²SCAN+U can choose the wrong magnetic order, or give one to a crystal that really has none."], "structure": {"cell": {"a": 5.043, "b": 5.126, "c": 5.401, "alpha": 62.68, "beta": 89.71, "gamma": 61.68}, "sites": [["Ni", "1a", 0, 0, 0], ["Ni", "1a", 0.4916, 0.0123, 0.4902], ["Mn", "1a", 0.2902, 0.4225, 0.884], ["Sb", "1a", 0.7953, 0.4123, 0.3935], ["O", "1a", 0.0828, 0.2347, 0.1799], ["O", "1a", 0.1891, 0.2351, 0.6849], ["O", "1a", 0.4075, 0.5149, 0.177], ["O", "1a", 0.5758, 0.5197, 0.6834], ["O", "1a", 0.7077, 0.8798, 0.2036], ["O", "1a", 0.8881, 0.9364, 0.6721]], "relaxed_in": "r²SCAN+U (U = 2.4 eV on Ni and 1.7 eV on Mn)", "starting_structure": "a calculated one from the Alexandria database"}, "ground_state": {"method": "r²SCAN+U", "program": "dft", "energy_above_hull_meV_per_atom": 34, "magnetic_order": "ferrimagnetic"}, "notes_on_the_results": {"notes": ["The polarisation would be the change from a reference, a non-polar structure halfway to the reversed crystal, and each one that DFT was given couldn't be relaxed, or changed too far as it relaxed. The search found only far references, which take a large shear, or a shift of over 1.2 Å for some atom or 0.56 Å as a root mean square. A real crystal may well not switch by so long a route. Of four far references that were found, DFT was given only the nearest two."]}, "run_times": {"this_calculation": ["The learned potential PET-OMat, screening of polarisation-switching paths (10 atoms, 4 paths): 25 s on 4 vCPUs (Intel Xeon).", "r²SCAN+U relaxation, 9 runs (10 atoms, spin-polarised): from 12 s (80 k-points, 2 steps) to 2.0 min (100 k-points, 23 steps) on 16 vCPUs (Intel Xeon), summing to 9.0 min.", "r²SCAN+U single point, 4 runs (10 atoms, spin-polarised): from 28 s (315 k-points) to 75 s (336 k-points) on 16 vCPUs (Intel Xeon), summing to 3.3 min.", "Together these used 3.3 vCPU-hours."]}}